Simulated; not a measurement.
{"formula": "Ti2Ni9Al", "space_group": "P4/mmm", "property": "Bader charges", "method": {"name": "r²SCAN, with Bader's analysis of the density", "program": "our DFT code", "known_error": "In our tests on over 100 crystals, our DFT code's and VASP's mean charges of an element differed by 0.01 e in the median, and by about 0.3 e at most, in perchlorates, where our DFT code's match a calculation with all the electrons."}, "notes": ["Sites are numbered by element in the order of the structure's list, and are given only where an element's atoms differ by 0.05 e or more.", "A Bader charge is not an oxidation state: in a salt it's usually smaller, and in an alloy it also counts how the atoms share the space.", "Our own script averages the atoms' charges, and gives any maximum of the density on a bond between two like atoms of a non-metal or metalloid to those atoms.", "Electrons between the atoms, as in an electride, count as an atom's unless the density has a maximum there."], "caution": "The crystal's structure or ground state is in some doubt; see the notes after the results.", "structure": {"cell": {"a": 3.561, "c": 10.622}, "sites": [["Ti", "2g", 0, 0, 0.3296], ["Ni", "1c", 0.5, 0.5, 0], ["Ni", "2e", 0, 0.5, 0.5], ["Ni", "2h", 0.5, 0.5, 0.3318], ["Ni", "4i", 0, 0.5, 0.1641], ["Al", "1a", 0, 0, 0]], "relaxed_in": "r²SCAN", "starting_structure": "a calculated one from the Alexandria database"}, "values": {"mean_charges_e": {"Ti": 1.45, "Ni": -0.55, "Al": 2.02}, "charges_of_unlike_sites_e": {"Ni1": -0.65, "Ni2": -0.48, "Ni3": -0.48, "Ni4": -0.59}, "mean_basin_volumes_Å3": {"Ti": 8.8, "Ni": 12.4, "Al": 5.1}}, "ground_state": {"method": "r²SCAN", "program": "our DFT code", "energy_above_hull_meV_per_atom": 1, "magnetic_order": "ferromagnetic", "kind_of_order_is_decided_in_this_method": false}, "notes_on_the_results": {"notes": ["The remaining notes are on the crystal's structure and ground state.", "The magnetic order is undecided, since the lowest states are too close to rank with confidence. DFT often gives a metal weak moments that the real one lacks, so this one's may not be real."]}, "run_times": {"this_property": ["Our DFT code, r²SCAN single point with Bader charges (12 atoms, 784 k-points, spin-polarised): 39 s on 16 vCPUs (AMD EPYC)."]}}